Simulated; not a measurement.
{"formula": "CaTe", "space_group": "Fm-3m", "property": "band gap", "method": {"name": "HSE06, without phonons or spin–orbit coupling, but for the values that name the coupling", "program": "dft", "known_error": "In our tests on 150 semiconductors to which it gave 1 to 4 eV, HSE06 missed the measured gap by 0.3 eV on average, and was up to about 1 eV too narrow in ionic ones."}, "notes": ["The change that spin–orbit coupling makes to the gap is from HSE06 made self-consistent with it.", "In our tests on 16 gaps under 4 eV, HSE06 with the coupling was 0.2 eV narrower than measured on average, and it can be 1 eV narrower in an ionic crystal."], "caution": "The crystal's structure or ground state is in some doubt; see the notes after the results.", "values": {"band_gap_eV": 2.29, "gap_type": "indirect", "valence_top_at": "Γ", "conduction_bottom_at": "X", "least_direct_gap_eV": 3.51, "least_direct_gap_at": "X", "band_gap_with_spin_orbit_eV": 1.98, "least_direct_gap_with_spin_orbit_eV": 3.26}, "measured": ["Measured: optical gap 4.1 eV."], "structure": {"cell": {"a": 6.348}, "sites": [["Ca", "4a", 0, 0, 0], ["Te", "4b", 0.5, 0.5, 0.5]], "relaxed_in": "r²SCAN+rVV10", "starting_structure": "a measured one from the Crystallography Open Database"}, "ground_state": {"method": "r²SCAN+rVV10", "program": "dft", "energy_above_hull_meV_per_atom": 0, "band_gap_eV": 1.88, "band_gap_with_spin_orbit_eV": 1.6, "magnetic_order": "none"}, "notes_on_the_results": {"notes": ["The remaining notes are on the crystal's structure and ground state.", "Learned potentials relaxed some other structures of this formula and put them higher, and DFT didn't calculate them, so one may still be lower."]}, "run_times": {"this_property": ["HSE06 single point with band energies (2 atoms, 5×5×5 k-mesh, bands at 1 k-point): 3 s on 16 vCPUs (AMD EPYC).", "HSE06 single point (2 atoms, 4×4×4 k-mesh): 2 s on 16 vCPUs (AMD EPYC).", "HSE06+SOC single point (2 atoms, 4×4×4 k-mesh): 7 s on 16 vCPUs (AMD EPYC).", "Together these used 3.2 vCPU-minutes."]}}